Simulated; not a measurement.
{"formula": "CuFeSe2", "space_group": "P-42m", "property": "surface energy and band edges", "of": {"face": "(1 1 0)", "termination": "half a plane of FeSe, with CuSe at 1.96 Å beneath it as cut"}, "method": {"name": "r²SCAN on a slab, with HSE06 for the band edges that are marked so", "program": "dft", "known_error": "Magnets with a gap are untested, and on ten faces of other crystals ionisation energies were on average 0.8 eV too low in r²SCAN and 0.4 eV off in HSE06, and up to 1.7 and 1.1 too low."}, "notes": ["The slab was started in the crystal's magnetic order, and no other was tried at the face.", "The moments are sizes, for each element's outermost atoms, however deep those lie. Each is within a sphere whose radius is about 0.4 of its atom's shortest bond, so a change in that bond at the face changes the value by that alone.", "The cut leaves half of one plane on each side, and a face that ends in a whole plane can have very different values.", "The cut breaks 4.7 Cu–Se (2.43 to 2.46 Å) and 4.7 Fe–Se (2.40 Å) bonds per nm², besides 4.7 Cu–Fe (2.76 Å) contacts, for the two new faces together.", "The slab's atoms weren't shaken in DFT, so any distortion that orders the orbitals at the face may have been missed. In our tests with a U on six faces whose ions have a choice of orbitals, shaking lowered two surface energies, by 12 and 23%.", "The slab is bare and stoichiometric. A learned potential (PET-OMat) chose its cut and starting positions, from which r²SCAN relaxed it, with its middle held. A reconstruction may have been missed.", "The remaining notes are on the crystal's structure and ground state.", "A real form can lie above another if it is made at high pressure or temperature. DFT can also misrank two forms, as r²SCAN puts rutile above anatase, and hcp Co above bcc.", "r²SCAN's large moments can open a gap in a chalcogenide or pnictide of Fe, Co or Ni that is really a metal, as FeSe is, though a real gap may also be over twice as wide.", "r²SCAN can choose the wrong magnetic order, or give one to a crystal that really has none."], "caution": "Some of these results are doubtful; see the notes after them.", "values": {"surface_energy_J_per_m2": 0.53, "ionisation_energy_eV": 5.48, "electron_affinity_eV": 5.02, "ionisation_energy_hse06_eV": 5.96, "electron_affinity_hse06_eV": 4.64, "gap_at_face_eV": 0.45, "tensile_surface_stress_averaged_over_directions_N_per_m": 0.2, "outer_atoms_move_out_from_slab_middle_A": {"Se": {"least": 0.05, "greatest": 0.46}, "Fe": -1.07}, "moment_within_spheres_of_topmost_atoms_μB": {"Fe": 3.39}, "their_moment_within_spheres_in_the_crystal_μB": {"Fe": 3.38}}, "structure": {"cell": {"a": 5.53, "c": 5.45}, "sites": [["Cu", "1a", 0, 0, 0], ["Cu", "1c", 0, 0, 0.5], ["Fe", "2e", 0.5, 0, 0], ["Se", "4n", 0.2599, 0.2599, 0.2549]], "relaxed_in": "r²SCAN", "starting_structure": "a measured one from the Crystallography Open Database", "slab": {"atoms": 80, "thickness_A": 19.6, "surface_cell": {"a": 7.82, "b": 10.9, "gamma": 90.0}}}, "ground_state": {"method": "r²SCAN", "program": "dft", "energy_above_hull_meV_per_atom": 25, "magnetic_order": "antiferromagnetic"}, "notes_on_the_results": {"notes": ["Relaxing forms new Cu–Fe bonds of 2.65 Å in place of severed ones.", "It moves Fe atoms by up to 1.7 Å, so the values are of a face that has rearranged, and may no longer end as it was cut.", "The remaining notes are on the crystal's structure and ground state.", "The crystal's relaxation began in space group P-42c with 16 atoms in the primitive cell, and ended within 0.03 Å of the higher symmetry of space group P-42m.", "The crystal lies 25 meV per atom above another structure of this formula, one from our own calculations in space group P-42m too but with its atoms arranged differently."]}, "run_times": {"this_property": ["The learned potential PET-OMat, first guess at the structure, which DFT may not use (16 atoms): 11 s on 4 vCPUs (AMD EPYC).", "The learned potential PET-OMat, screening and relaxations of candidate slabs, 3 runs (at most 96 atoms): from 72 s (1 face) to 7.9 min (12 faces) on 16 vCPUs, summing to 11 min.", "r²SCAN single point, 15 runs (spin-polarised): from 35 s (48 atoms, 6 k-points, cell with vacuum) to 20 min (96 atoms, 35 k-points, cell with vacuum) on 16 vCPUs, summing to 70 min.", "r²SCAN relaxation in a fixed cell, 7 runs (spin-polarised, cell with vacuum): from 79 s (64 atoms, 4 k-points, 7 steps) to 27 min (96 atoms, 15 k-points, 6 steps) on 16 vCPUs, summing to 61 min.", "HSE06 single point with band energies (16 atoms, 32 k-points, bands at 2 k-points, spin-polarised): 2.5 min on 16 vCPUs (AMD EPYC).", "r²SCAN single point with band energies, 2 runs (16 atoms, bands at 1 k-point, spin-polarised): 19 s (32 k-points) and 33 s (64 k-points) on 4 vCPUs (Intel Xeon).", "r²SCAN single point with band energies, 2 runs (spin-polarised, cell with vacuum): 5.0 min (96 atoms, 9 k-points, bands at 10 k-points) and 6.0 min (80 atoms, 12 k-points, bands at 17 k-points) on 16 vCPUs (AMD EPYC).", "HSE06 single point, 2 runs (64 atoms, spin-polarised, cell with vacuum): 9.0 min (4 k-points) and 11 min (6 k-points) on 32 vCPUs (AMD EPYC).", "HSE06 single point (48 atoms, 6 k-points, spin-polarised, cell with vacuum): 9.4 min on 16 vCPUs (AMD EPYC).", "Together these used 55 vCPU-hours.", "These runs were for 3 cuts of its faces together."]}}